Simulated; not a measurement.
{"formula": "Ca2AuGa3Al4", "space_group": "P-4m2", "property": "relaxed structure and formation energy", "method": {"name": "r²SCAN", "program": "dft", "known_error": "On alloys and other crystals with few anions or none in our tests, it missed measured formation enthalpies by 0.05 eV per atom and volumes by 1.5% on average. Its competing phases and elements may have used any of our builds. Put on one zero, their energies agreed within 0.13 meV per atom in nine of ten, but about one magnetic run in fifty ended in another state."}, "notes": ["A learned potential took the relaxation's first steps, and DFT finished it. No distortion of lower symmetry was looked for, except any that an order of spins or orbitals brings, so the crystal may be unstable against one.", "The values with spin–orbit coupling rest on a further run, with no atom moved. All the others leave it out.", "The hull is built from a list of measured and predicted phases of these elements, in the same method. Most of those were relaxed by a learned potential and then loosely by DFT, which in a few left the potential's cell as it was.", "In our tests the cohesive energies of 22 transition metals missed by 0.4 eV per atom on average, and a compound carries its elements' errors in proportion.", "The states at the Fermi level are averaged over about 0.1 eV.", "A label such as Ga1 counts that element's sites, in the structure's order.", "The formation energy is relative to fcc Ca, fcc Au, α-Ga and fcc Al.", "Our list of phases has no other structure of this formula, so none was compared."], "structure": {"cell": {"a": 4.245, "c": 11.009}, "sites": [["Ca", "2g", 0, 0.5, 0.2444], ["Au", "1a", 0, 0, 0], ["Ga", "1b", 0.5, 0.5, 0], ["Ga", "2g", 0, 0.5, 0.6399], ["Al", "1c", 0.5, 0.5, 0.5], ["Al", "1d", 0, 0, 0.5], ["Al", "2g", 0, 0.5, 0.8672]], "relaxed_in": "r²SCAN", "before_relaxation": {"source": "a calculated one from the Alexandria database", "space_group": "P-4m2", "cell": {"a": 4.283, "c": 11.069}, "sites": [["Ca", "2g", 0, 0.5, 0.2461], ["Au", "1a", 0, 0, 0], ["Ga", "1b", 0.5, 0.5, 0], ["Ga", "2g", 0, 0.5, 0.6398], ["Al", "1c", 0.5, 0.5, 0.5], ["Al", "1d", 0, 0, 0.5], ["Al", "2g", 0, 0.5, 0.8671]]}}, "values": {"formation_energy_eV_per_atom": -0.455, "energy_above_hull_meV_per_atom": 56, "cohesive_energy_eV_per_atom": 3.5, "band_gap_eV": 0.0, "states_at_fermi_level_per_eV_per_atom": 0.21, "unenhanced_sommerfeld_coefficient_mJ_per_K2_per_mol_of_atoms": 0.5, "density_g_per_cm3": 4.97, "volume_Å3_per_atom": 19.84, "magnetic_order": "none", "formation_energy_with_spin_orbit_eV_per_atom": -0.462, "band_gap_with_spin_orbit_eV": 0.0, "states_at_fermi_level_with_spin_orbit_per_eV_per_atom": 0.21, "dimensions_of_bonding": 3, "is_polar": false, "nearest_neighbours_Å": {"Ga–Al": 2.5, "Au–Al": 2.58, "Ca–Al": 3.24}, "neighbours": {"Ca": "8 Al (4 at 3.24 and 4 at 3.52 Å), 6 Ga (4 at 3.26 and 2 at 3.43 Å) and 2 Au at 3.43 Å", "Au": "4 Al at 2.58 Å, 4 Ga at 3.00 Å and 4 Ca at 3.43 Å [distorted cuboctahedron]", "Ga1": "4 Al at 2.58 Å, 4 Au at 3.00 Å and 4 Ca at 3.43 Å [distorted cuboctahedron]", "Ga2": "5 Al (1 at 2.50 and 4 at 2.62 Å) and 4 Ca at 3.26 Å", "Al1 and Al2": "4 Ga at 2.62 Å, 4 Al at 3.00 Å and 4 Ca at 3.52 Å [distorted cuboctahedron]", "Al3": "3 Ga (1 at 2.50 and 2 at 2.58 Å), 2 Au at 2.58 Å and 4 Ca at 3.24 Å"}, "lowest_mixture_of_other_formulas": [{"formula": "CaGa2Al2", "space_group": "I4/mmm", "share_of_atoms": 0.5, "formation_energy_eV_per_atom": -0.405, "structure_is_from": "the Materials Project"}, {"formula": "CaAuGaAl2", "space_group": "I4mm", "share_of_atoms": 0.5, "formation_energy_eV_per_atom": -0.617, "structure_is_from": "OQMD"}], "energy_above_that_mixture_meV_per_atom": 56}, "notes_on_the_results": {"notes": ["No moments survive from a start with parallel spins."]}, "run_times": {"relaxation_and_ground_state": ["The learned potential PET-MAD, first guess at the structure, which DFT may not use (10 atoms): 16 s on 4 vCPUs (AMD EPYC).", "r²SCAN single point, 4 runs (10 atoms): from 13 s (196 k-points, light settings) to 21 s (432 k-points) on 4 vCPUs, summing to 65 s.", "r²SCAN relaxation (10 atoms, 196 k-points, 6 steps): 9 s on 16 vCPUs (AMD EPYC).", "r²SCAN single point with band energies (10 atoms, 256 k-points, bands at 121 k-points): 13 s on 16 vCPUs (AMD EPYC).", "r²SCAN single point with density of states (10 atoms, 147 k-points, 1,176-point k-mesh for the density of states): 10 s on 16 vCPUs (AMD EPYC).", "r²SCAN+SOC single point with density of states (10 atoms, 147 k-points, 1,176-point k-mesh for the density of states): 32 s on 16 vCPUs (AMD EPYC).", "Together these used 22 vCPU-minutes."]}}